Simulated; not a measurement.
{"material": "amorphous SiO₂/largely crystalline HfO₂ with an oxide layer of 75% Sc and 25% V", "family": "dipole layers between amorphous silica and largely crystalline hafnia", "design": {"dopant": "V", "codopant": "Sc", "share": 75}, "added_cations_1e14_per_cm2": {"Sc": 5.44, "V": 1.81}, "method": "Learned potentials made this structure. NEP89 quenched the two films, and PET-MAD relaxed them, and then, with every mass set to 25 u, melted the middle of the stack at 5000 K, held it at 3200 K for 4.5 ps, cooled it to 1400 K in 9 ps and then to 100 K, and relaxed it. r²SCAN at 500 eV (PAW, Γ point, dipole correction) then relaxed it for up to 12 steps, towards 0.12 eV/Å. Atoms tagged 0 stayed where the potentials put them, and those tagged 2 moved as one body. The undoped stacks' and crystalline oxides' values were calculated beforehand in the DFT code, with the same PAW files. A threshold shift is the vacuum step of a blank, which is the same stack with a layer of HfO₂, less this stack's.", "check_against_measurements": "This method missed its check: for six elements, differences between mean shifts were 0.32 V off, where 0.25 was allowed and predicting no change gives 0.44. That supports a large change's direction, and not its size. The other quantities are unchecked. Measured with Sc alone, in other stacks: −0.05 V for a whole film of its oxide, with fixed charge taken out (Adachi et al., ECS Transactions 11(4), 157, 2007). No measured shift was compared for V.", "limits": "There is no silicon channel, gate metal or fixed charge, and the layer was put at the interface by hand. The potentials have no explicit long-range electrostatics. PET-MAD's energies favour large dipoles more than r²SCAN's do, so it probably exaggerates differences between layers. The slab's free faces can set its gap. The melt's height is fixed by an assumed volume for each oxide, which the added thickness mostly repeats.", "note": "This is one small glass. Its step scatters from glass to glass by 0.6 to 1.2 V, depending on the layer, so only the mean of many is a prediction. A state's shares are as the DFT code divides it among the atoms, and another division would give other shares.", "zero_of_the_shifts": "The blank only adds HfO₂ to HfO₂, which should shift nothing, yet its vacuum step lies 0.26 ± 0.05 V from that of the stack with no layer, for an unknown cause. So the zero of these shifts is unsure by about that much, and those from the blank were mostly more negative than the measured ones. This layer's mean shift is negative from the blank and positive from the stack with no layer, so the calculation doesn't show which way it moves a threshold.", "threshold_shift_of_all_cells_V": {"mean": -0.195, "standard_error": 0.083, "cells": 126, "mean_from_the_stack_with_no_layer": 0.074}, "r2SCAN": {"vacuum_step_hafnia_less_silica_eV": -1.907, "slab_gap_eV": 2.679, "highest_filled_state_shares": {"Si": 0.0, "O": 0.94, "Hf": 0.04, "V": 0.01, "Sc": 0.0}, "lowest_empty_state_shares": {"Si": 0.0, "O": 0.28, "Hf": 0.03, "V": 0.64, "Sc": 0.04}, "threshold_shift_V": 0.306, "largest_force_left_eV_per_angstrom": 0.066, "dopants": {"Sc": {"effective_coordination_number": 4.49, "oxygen_bond_angstrom": 2.042, "share_of_its_oxygens_on_Si": 0.54, "share_of_its_oxygens_on_Hf": 0.42}, "V": {"effective_coordination_number": 3.96, "oxygen_bond_angstrom": 1.709, "share_of_its_oxygens_on_Si": 0.12, "share_of_its_oxygens_on_Hf": 0.5}}, "Si_O_Si_bridges": 40, "oxygens_on_one_Si": 16, "O_O_bonds": 0}, "structure_from_the_learned_potentials": {"cell_angstrom": [10.5, 10.5, 29.0], "elements": "Si Si Si Si O Si O O O O O O O O Si O Si O O O O Si Si O Si O Si Si O Si O Si O O Si O O Si Si O Si O O O Si O Si O O O O O O O O Si O O O Si O O O O O O Si O O O Si O O O O Hf Hf Hf O O Hf O Hf O Hf O O Hf O O Hf Hf O O Hf Hf O O Hf Hf O O O O Hf O O Hf O Hf O O Hf O O O O O O O Hf O O O O Hf Hf O O O O O Hf Hf O O O O O O O O Hf Hf V Sc O O O Sc O O Sc O O Sc O Sc O O O V O O Sc O", "tags": "1011010101001010100110011001000000101001000111001101111100101101010111101222222221111221111221211111112211122121212122121112112122111222121222221111111111111111111111", "positions_angstrom": [[5.038, 9.517, 11.84], [0.029, 0.477, 6.196], [7.827, 2.859, 13.481], [1.316, 1.088, 9.881], [0.359, 4.674, 5.557], [9.433, 2.95, 11.105], [9.82, 3.483, 7.579], [8.894, 9.676, 12.522], [0.684, 6.24, 7.767], [7.297, 4.337, 13.066], [0.181, 1.954, 5.545], [3.672, 9.9, 7.849], [0.094, 7.323, 9.992], [10.15, 7.222, 5.568], [4.558, 3.956, 9.466], [7.643, 7.976, 5.646], [10.34, 6.002, 9.08], [6.54, 6.491, 7.444], [8.519, 3.264, 5.276], [6.517, 9.113, 11.395], [1.589, 8.612, 11.875], [5.299, 6.483, 8.456], [2.772, 0.63, 7.247], [1.467, 1.763, 15.932], [8.121, 8.876, 11.294], [7.267, 3.893, 7.499], [9.726, 9.904, 8.717], [1.929, 4.669, 10.592], [4.418, 3.445, 7.948], [9.18, 8.419, 6.073], [9.658, 9.838, 5.397], [4.358, 3.107, 6.377], [4.987, 6.878, 5.365], [2.139, 1.494, 8.475], [9.825, 5.298, 15.803], [1.559, 10.446, 6.405], [2.096, 6.917, 13.861], [0.732, 6.16, 6.137], [6.57, 6.749, 5.856], [5.176, 7.974, 9.047], [3.713, 6.039, 6.028], [9.44, 8.628, 7.692], [3.912, 6.239, 7.632], [4.784, 2.897, 10.638], [3.92, 8.983, 9.166], [1.936, 6.17, 11.32], [8.556, 4.02, 8.454], [9.779, 0.637, 7.641], [4.899, 0.335, 12.778], [8.236, 2.713, 17.281], [2.232, 6.563, 5.635], [0.109, 2.071, 10.392], [5.529, 5.283, 9.526], [8.361, 7.298, 11.578], [8.411, 3.3, 9.873], [1.554, 7.647, 10.602], [7.074, 5.351, 5.206], [8.817, 5.601, 8.776], [9.924, 4.31, 11.956], [9.993, 3.36, 5.968], [2.612, 8.061, 9.479], [2.341, 1.047, 11.104], [3.708, 4.437, 5.68], [0.636, 10.124, 9.523], [3.584, 1.677, 6.288], [0.55, 4.7, 9.759], [7.146, 3.866, 5.874], [3.075, 4.587, 9.55], [4.278, 9.888, 10.446], [8.626, 9.614, 9.897], [2.592, 8.313, 13.132], [5.812, 2.971, 5.644], [4.325, 0.266, 20.082], [0.75, 6.718, 23.742], [7.754, 6.718, 23.734], [4.254, 0.099, 22.264], [6.003, 2.764, 23.364], [7.753, 0.101, 22.266], [6.003, 4.234, 21.972], [9.505, 6.763, 21.779], [9.502, 2.763, 23.371], [3.86, 3.249, 16.765], [5.818, 0.32, 14.817], [6.324, 3.512, 18.99], [0.466, 9.66, 18.473], [6.004, 6.762, 21.779], [9.504, 4.234, 21.98], [4.403, 4.306, 18.431], [5.89, 0.736, 18.008], [3.967, 8.026, 19.158], [9.699, 1.998, 16.128], [7.754, 5.349, 22.261], [7.749, 3.911, 23.792], [4.031, 2.775, 19.655], [0.753, 5.351, 22.267], [7.707, 4.502, 17.82], [2.562, 0.118, 18.097], [9.672, 0.455, 17.648], [2.413, 1.486, 19.664], [4.514, 9.768, 18.219], [2.671, 5.429, 18.174], [6.668, 1.954, 14.161], [2.5, 1.515, 21.782], [2.502, 9.487, 21.98], [7.791, 10.167, 18.084], [0.888, 0.198, 20.148], [2.182, 3.748, 11.902], [0.751, 0.101, 22.267], [6.005, 1.511, 21.781], [5.889, 6.982, 19.541], [2.499, 6.765, 21.783], [0.263, 6.374, 16.621], [4.253, 5.35, 22.263], [9.411, 5.131, 18.597], [4.255, 6.716, 23.737], [7.676, 6.181, 20.024], [9.502, 9.486, 21.975], [4.254, 3.909, 23.79], [3.668, 1.829, 14.402], [6.004, 9.483, 21.975], [5.935, 1.713, 19.743], [7.558, 0.465, 19.988], [5.858, 5.736, 17.946], [0.752, 1.469, 23.742], [6.333, 8.678, 18.523], [9.618, 6.826, 19.675], [2.503, 2.763, 23.367], [1.3, 2.782, 18.794], [7.752, 9.16, 23.792], [0.75, 9.161, 23.793], [0.95, 7.942, 19.448], [9.119, 8.596, 18.708], [2.52, 6.74, 19.703], [2.502, 8.014, 23.368], [4.254, 9.158, 23.791], [0.753, 3.911, 23.794], [8.504, 2.133, 12.159], [7.753, 1.468, 23.741], [4.364, 9.997, 16.153], [4.252, 1.467, 23.736], [2.503, 4.236, 21.978], [9.502, 1.514, 21.785], [6.003, 8.012, 23.364], [9.502, 8.012, 23.365], [8.583, 9.658, 14.255], [8.596, 5.692, 12.687], [1.183, 9.026, 16.691], [9.029, 2.992, 14.558], [10.121, 5.709, 14.227], [0.697, 7.759, 15.247], [8.243, 5.377, 16.095], [2.121, 9.352, 14.266], [1.303, 5.111, 13.193], [4.137, 8.355, 12.624], [9.298, 8.231, 14.79], [2.393, 10.407, 15.887], [0.802, 5.551, 20.144], [0.83, 4.523, 18.192], [6.818, 9.361, 14.001], [4.334, 5.61, 20.143], [0.041, 3.922, 16.37], [2.81, 2.827, 15.461], [7.423, 10.408, 16.099], [2.292, 4.191, 14.661], [3.726, 1.974, 12.01], [9.638, 0.387, 14.799]]}, "structure_after_r2SCAN": {"cell_angstrom": [10.5, 10.5, 29.0], "elements": "Si Si Si Si O Si O O O O O O O O Si O Si O O O O Si Si O Si O Si Si O Si O Si O O Si O O Si Si O Si O O O Si O Si O O O O O O O O Si O O O Si O O O O O O Si O O O Si O O O O Hf Hf Hf O O Hf O Hf O Hf O O Hf O O Hf Hf O O Hf Hf O O Hf Hf O O O O Hf O O Hf O Hf O O Hf O O O O O O O Hf O O O O Hf Hf O O O O O Hf Hf O O O O O O O O Hf Hf V Sc O O O Sc O O Sc O O Sc O Sc O O O V O O Sc O", "tags": "1011010101001010100110011001000000101001000111001101111100101101010111101222222221111221111221211111112211122121212122121112112122111222121222221111111111111111111111", "positions_angstrom": [[4.96, 9.719, 11.882], [0.029, 0.477, 6.196], [7.573, 3.182, 13.373], [1.289, 1.148, 9.896], [0.359, 4.674, 5.557], [9.388, 3.026, 11.138], [9.82, 3.483, 7.579], [8.963, 9.969, 12.314], [0.684, 6.24, 7.767], [7.14, 4.634, 12.808], [0.181, 1.954, 5.545], [3.672, 9.9, 7.849], [0.079, 7.377, 9.985], [10.15, 7.222, 5.568], [4.546, 3.972, 9.461], [7.643, 7.976, 5.646], [10.337, 6.034, 9.081], [6.54, 6.491, 7.444], [8.519, 3.264, 5.276], [6.486, 9.381, 11.534], [1.551, 8.753, 11.857], [5.299, 6.483, 8.456], [2.772, 0.63, 7.247], [1.275, 2.222, 15.993], [8.055, 9.095, 11.234], [7.267, 3.893, 7.499], [9.726, 9.904, 8.717], [1.931, 4.759, 10.641], [4.418, 3.445, 7.948], [9.18, 8.419, 6.073], [9.658, 9.838, 5.397], [4.358, 3.107, 6.377], [4.987, 6.878, 5.365], [2.139, 1.494, 8.475], [9.656, 5.742, 15.717], [1.559, 10.446, 6.405], [1.987, 7.2, 13.905], [0.732, 6.16, 6.137], [6.57, 6.749, 5.856], [5.166, 7.972, 9.078], [3.713, 6.039, 6.028], [9.44, 8.628, 7.692], [3.912, 6.239, 7.632], [4.767, 2.926, 10.648], [3.93, 9.011, 9.18], [1.929, 6.283, 11.344], [8.556, 4.02, 8.454], [9.779, 0.637, 7.641], [4.75, 0.518, 12.833], [8.061, 3.386, 17.418], [2.232, 6.563, 5.635], [0.072, 2.113, 10.461], [5.528, 5.286, 9.522], [8.299, 7.536, 11.52], [8.393, 3.308, 9.87], [1.528, 7.746, 10.61], [7.074, 5.351, 5.206], [8.817, 5.601, 8.776], [9.856, 4.417, 11.942], [9.993, 3.36, 5.968], [2.605, 8.115, 9.496], [2.334, 1.16, 11.107], [3.708, 4.437, 5.68], [0.6, 10.164, 9.572], [3.584, 1.677, 6.288], [0.561, 4.765, 9.798], [7.146, 3.866, 5.874], [3.074, 4.62, 9.599], [4.264, 9.962, 10.434], [8.513, 9.731, 9.794], [2.538, 8.549, 13.146], [5.812, 2.971, 5.644], [4.083, 1.001, 20.194], [0.531, 7.494, 23.823], [7.534, 7.494, 23.816], [4.034, 0.875, 22.345], [5.783, 3.54, 23.446], [7.533, 0.877, 22.347], [5.783, 5.01, 22.053], [9.285, 7.539, 21.86], [9.282, 3.539, 23.452], [3.602, 3.813, 16.931], [5.738, 0.796, 14.929], [6.097, 4.22, 19.007], [0.333, 10.346, 18.488], [5.784, 7.538, 21.86], [9.284, 5.011, 22.062], [4.183, 5.008, 18.503], [5.626, 1.432, 18.161], [3.775, 8.712, 19.29], [9.374, 2.506, 16.172], [7.534, 6.125, 22.343], [7.529, 4.687, 23.873], [3.818, 3.519, 19.772], [0.534, 6.127, 22.348], [7.511, 5.196, 17.829], [2.386, 0.794, 18.136], [9.482, 1.088, 17.717], [2.21, 2.185, 19.719], [4.306, 10.439, 18.336], [2.453, 6.128, 18.236], [6.281, 2.408, 13.963], [2.28, 2.291, 21.863], [2.282, 10.263, 22.062], [7.579, 10.891, 18.246], [0.693, 0.902, 20.194], [2.157, 3.889, 11.988], [0.531, 0.877, 22.348], [5.785, 2.288, 21.863], [5.685, 7.668, 19.611], [2.279, 7.542, 21.865], [0.16, 6.78, 16.513], [4.033, 6.126, 22.344], [9.2, 5.915, 18.572], [4.035, 7.492, 23.818], [7.472, 6.865, 20.133], [9.282, 10.262, 22.057], [4.034, 4.685, 23.871], [3.564, 2.061, 14.729], [5.784, 10.26, 22.056], [5.689, 2.461, 19.83], [7.352, 1.227, 20.094], [5.65, 6.447, 18.005], [0.532, 2.245, 23.823], [6.157, 9.379, 18.644], [9.403, 7.545, 19.752], [2.283, 3.539, 23.448], [1.137, 3.5, 18.837], [7.532, 9.936, 23.873], [0.53, 9.937, 23.874], [0.758, 8.621, 19.449], [8.933, 9.304, 18.802], [2.304, 7.418, 19.776], [2.282, 8.79, 23.45], [4.034, 9.934, 23.872], [0.533, 4.688, 23.876], [8.388, 2.314, 12.221], [7.533, 2.245, 23.822], [4.266, 10.426, 16.277], [4.032, 2.243, 23.817], [2.283, 5.012, 22.059], [9.282, 2.29, 21.866], [5.783, 8.788, 23.446], [9.282, 8.789, 23.446], [8.708, 10.051, 14.032], [8.545, 5.883, 12.54], [1.046, 9.611, 16.708], [8.611, 3.371, 14.6], [9.969, 5.947, 14.121], [0.714, 8.238, 15.303], [8.087, 5.916, 16.048], [2.122, 9.659, 14.256], [1.231, 5.372, 13.21], [4.09, 8.531, 12.662], [9.393, 8.631, 14.652], [2.335, 10.886, 15.823], [0.573, 6.262, 20.212], [0.603, 5.21, 18.171], [6.989, 9.932, 14.174], [4.124, 6.311, 20.22], [-0.187, 4.371, 16.366], [2.659, 3.222, 15.615], [7.172, 11.366, 16.309], [2.219, 4.518, 14.675], [3.652, 2.166, 12.046], [9.516, 0.837, 14.754]]}, "run_times": ["melt and quench of 2 cells with the learned potential PET-MAD, 64 runs (166 atoms): 2,687 to 6,491 s each on 4 vCPUs (AMD EPYC, Intel Xeon).", "r²SCAN relaxation, 128 runs (166 atoms): 112 to 1,077 s each on 16 vCPUs (AMD EPYC, Intel Xeon).", "HSE06 single point, 4 runs (166 atoms): 555 to 1,062 s each on 16 vCPUs (AMD EPYC, Intel Xeon)."]}